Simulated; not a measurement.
{"series": "RuH(PF3)4*, on the clean faces of conductors", "what_changes": "the face", "about": "These values are gathered from the members' own records, and the series may have further members that aren't given here. A pair of members is compared in the methods that have both. The methods disagree on it if two put it in opposite orders, each by more than any stated margin, and it's otherwise too close to tell if one is within that margin. Signs are counted likewise. A percentage is null where the mean size is within the margin. Agreement between methods doesn't show that they're right.", "quantities": [{"quantity": "the energy of Ru(solid) + 12 HF(g) + 4 PH3(g) → RuH(PF3)4* + 11.5 H2(g), in eV", "methods_and_checks": ["Plane-wave PAW DFT. rev-vdW-DF2 made the structures and vibrations, from starts that learned potentials proposed, and r²SCAN+rVV10, optB88-vdW and RPBE are single points on those structures. optB88-vdW is close kin to rev-vdW-DF2, so their agreement shows little, and RPBE has no dispersion, so it binds large fragments too weakly. A star marks what is adsorbed. Each fragment is alone in its cell on a clean face, where a film that grows is crowded and rough. Energies are electronic, with no zero-point energy unless they say so. Against 9 binding energies of H, O and small molecules on Ru, Rh and Ir, derived from measurements, the mean absolute error was 0.33 eV (29% of the mean size) in rev-vdW-DF2, 0.49 (43%) in r²SCAN+rVV10, 0.33 (29%) in optB88-vdW and 0.29 (25%) in RPBE. In rev-vdW-DF2, all of them were too strong. RPBE's error is mostly that of NH₃ and two alkanes, which it binds too weakly or not at all. In rev-vdW-DF2, 7 differences between them of over 0.2 eV (0.61 on average) were 25% off, and 100% had the right sign. So rev-vdW-DF2 missed our pass mark (0.2 eV and 25%, with differences under 50% off and 85% right in sign). Trends between faces are barely tested. No measured case had a halogen, a precursor or a large ligand, or was on Mo or a compound. In all 26 whole reactions that were checked against tabulated enthalpies (of metal halides, carbonyls and RuO₄), all four methods put the way from the gaseous precursor to the film too far uphill, by a mean 1.6 to 1.9 eV a molecule (47% to 57% of the mean size). Their spread doesn't show this error, and how it's shared among the steps is unknown."], "members": [{"member": "CsCl-type RuSi(110)", "note": "In DFT 1 of its 4 starts didn't stay whole, and the lowest of those became RuH(PF3)3* + PF3*, so this minimum may be a high and short-lived one, whose energy is no guide to how strongly the face binds it.", "rev-vdW-DF2": -8.51, "r²SCAN+rVV10": -9.81, "optB88-vdW": -9.19, "RPBE": -4.73}, {"member": "Ru(0001)", "note": "In DFT 1 of its 3 starts didn't stay whole, and the lowest of those became RuH(PF2)2(PF3)2* + 2 F*, so this minimum may be a high and short-lived one, whose energy is no guide to how strongly the face binds it.", "rev-vdW-DF2": -9.84, "r²SCAN+rVV10": -11.61, "optB88-vdW": -10.38, "RPBE": -5.32}, {"member": "RuAl(100)", "note": "In DFT 1 of its 4 starts didn't stay whole, and the lowest of those became RuH(PF)(PF3)3* + 2 F*, so this minimum may be a high and short-lived one, whose energy is no guide to how strongly the face binds it.", "rev-vdW-DF2": -9.25, "r²SCAN+rVV10": -10.21, "optB88-vdW": -10.04, "RPBE": -6.12}, {"member": "RuAl(110)", "rev-vdW-DF2": -10.32, "r²SCAN+rVV10": -12.01, "optB88-vdW": -10.87, "RPBE": -6.07}], "agreement": {"margin": 0.05, "all methods but RPBE": {"on_each_member's_sign": {"agree": 4, "disagree": 0}, "on_each_pair's_order": {"agree": 6, "disagree": 0}}, "all methods": {"on_each_member's_sign": {"agree": 4, "disagree": 0}, "on_each_pair's_order": {"agree": 4, "disagree": 1, "too_close_to_tell": 1}}, "r²SCAN+rVV10 against rev-vdW-DF2": {"on_each_member's_sign": {"agree": 4, "disagree": 0}, "on_each_pair's_order": {"agree": 6, "disagree": 0}, "mean_difference": -1.43, "mean_absolute_difference_as_percent_of_the_mean_size": 15.1, "mean_absolute_difference_in_changes_between_members_as_percent_of_their_mean_size": 46.8}, "optB88-vdW against rev-vdW-DF2": {"on_each_member's_sign": {"agree": 4, "disagree": 0}, "on_each_pair's_order": {"agree": 6, "disagree": 0}, "mean_difference": -0.64, "mean_absolute_difference_as_percent_of_the_mean_size": 6.8, "mean_absolute_difference_in_changes_between_members_as_percent_of_their_mean_size": 14.6}, "RPBE against rev-vdW-DF2": {"on_each_member's_sign": {"agree": 4, "disagree": 0}, "on_each_pair's_order": {"agree": 4, "disagree": 1, "too_close_to_tell": 1}, "mean_difference": 3.92, "mean_absolute_difference_as_percent_of_the_mean_size": 41.4, "mean_absolute_difference_in_changes_between_members_as_percent_of_their_mean_size": 77.1}}}]}